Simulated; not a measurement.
{"material": "amorphous Si₀.₈Mg₀.₂O₁.₈ on InGaP₂", "family": "amorphous insulators on silicon, germanium and other cubic channels", "design": {"channel": "InGaP2", "host": "Si", "guest": "Mg", "share": 0.2, "nitrogen": 0}, "what": "one periodic stack of amorphous Si₀.₈Mg₀.₂O₁.₈ and InGaP₂(001), with two interfaces", "formula": "Ga24In24Mg11O111P40Si44", "method": "A stack is periodic, with two abrupt interfaces on InGaP₂(001), and has no native oxide, interlayer, hydrogen or fixed charge. Both of the channel's faces end in Ga and In. The insulator has just enough extra anions to take the electrons of the faces' cut bonds. The channel is an unstrained, ordered cell of eight atoms, and not a random alloy. The insulator was melted and quenched between the faces by the learned potential PET-MAD, with every mass set to 25 u, under restraints that keep the channel whole, its back bonds free of anions, the anions apart and the film unpolarised. Then r²SCAN relaxed it for up to about eight steps at one k-point, with the channel's inner planes held, and lined up the two sides by the potentials at their atoms. The insulator's edges are medians over 6 cells of the glass alone, which PET-MAD quenched and r²SCAN relaxed. They are from PBE0 with 1/ε∞ of exact exchange, in one snapshot of PET-MAD's zero-point and 300 K vibrations. The channel's edges are HSE06's at r²SCAN's lattice, with the valence edge raised as spin–orbit coupling raises r²SCAN's. The code is our DFT code, but for the channel's lattice and spin–orbit shift and the glass's ε∞, which are VASP's.", "check_against_measurements": {"summary": "This method failed its check, against internal photoemission from one group on 12 channels and photoemission from seven groups on silicon. Between channels, a change in the insulator's conduction edge over the channel's valence edge was 0.68 eV off (root mean square), where 0.5 was allowed and predicting no change gives 0.70. A change of insulator was 0.69 eV off for electrons, against 0.64, and 0.87 for holes, against 0.92. Without silica, both were about twice as far off as predicting no change. Against internal photoemission, the conduction edges of insulators other than silica lay 0.5 eV too low on silicon, on average, and 0.5 eV too high on germanium. Barriers for holes were 0.7 eV too high on average, and Al₂O₃'s and HfO₂'s on silicon 0.9 to 2.3 eV too high. Nine of the alloy channels weren't compared, SiGe among them. The channel's gap, which the barrier for electrons subtracts, is unchecked, as are the density, the permittivity and the bonds.", "properties": {}}, "caveats": ["The potential feels no long-range field, and it sets where the ions near the interface end up, and so the interface's dipole. Melting eight pairs again in r²SCAN moved their mean barriers by up to 0.7 eV, and the standard errors leave that out.", "A stack has a gap if r²SCAN gives it over 0.3 eV at its one k-point. The others are averaged in, and the mean is unsound if they are the majority.", "By our own rule, a cell is partly crystallised if its cations' strongest Bragg peak is over half a perfect crystal's. Glassy ones have 0.15 to 0.4 of it, and some lie between.", "The hybrid's gaps of these glasses can miss those of real films by about 2 eV either way. Silica's is 9.9 eV against a measured 8.9 (Afanas'ev and Stesmans, 2000)."], "this_stack": {"electron_barrier_ev": 2.886, "hole_barrier_ev": 4.08, "r2scan_gap_at_one_k_point_ev": 1.327}, "mean_of_all_stacks": {"electron_barrier_ev": 3.381, "hole_barrier_ev": 3.585, "percent_with_a_gap": 100.0}, "partly_crystallised": false, "strongest_bragg_peak_of_the_cations": 0.135, "mean_atom_of_the_channel_faces": {"bonds_to_insulator_anions": 2.25, "bonds_to_insulator_cations": 0.25, "bonds_along_the_face": 0.0, "share_with_under_four_bonds": 0.125}, "largest_force_left_ev_angstrom": 0.308, "quench_ps": 14.1, "structure_from_learned_potential": {"lattice_angstrom": [[11.355, 0.0, 0.0], [0.0, 11.355, 0.0], [0.0, 0.0, 33.872]], "sites_fractional": [["Ga", 0.0071, 0.0088, 0.4128], ["In", 0.2609, 0.2282, 0.4204], ["Ga", 0.0214, 0.4712, 0.4165], ["In", 0.2707, 0.7334, 0.4187], ["Ga", 0.5206, 0.9484, 0.4248], ["In", 0.7568, 0.2745, 0.4214], ["Ga", 0.4914, 0.4967, 0.4104], ["In", 0.8097, 0.7618, 0.4296], ["P", 0.1239, 0.3491, 0.3729], ["P", 0.4035, 0.1062, 0.3824], ["P", 0.1225, 0.8659, 0.38], ["P", 0.3868, 0.6256, 0.3688], ["P", 0.6198, 0.3792, 0.3737], ["P", 0.8818, 0.1343, 0.3778], ["P", 0.6421, 0.8551, 0.3787], ["P", 0.8992, 0.6146, 0.3818], ["Ga", 0.9961, 0.2471, 0.3329], ["In", 0.2556, 0.0017, 0.3372], ["Ga", 0.0034, 0.7451, 0.3365], ["In", 0.2434, 0.4933, 0.3338], ["Ga", 0.5018, 0.2451, 0.3366], ["In", 0.7485, 0.0008, 0.3362], ["Ga", 0.5097, 0.7566, 0.3344], ["In", 0.7558, 0.5081, 0.3353], ["P", 0.1144, 0.125, 0.2933], ["P", 0.3856, 0.375, 0.2933], ["P", 0.1144, 0.625, 0.2933], ["P", 0.3856, 0.875, 0.2933], ["P", 0.6144, 0.125, 0.2933], ["P", 0.8856, 0.375, 0.2933], ["P", 0.6144, 0.625, 0.2933], ["P", 0.8856, 0.875, 0.2933], ["Ga", 0.0, 0.0, 0.2514], ["In", 0.25, 0.25, 0.2514], ["Ga", 0.0, 0.5, 0.2514], ["In", 0.25, 0.75, 0.2514], ["Ga", 0.5, 0.0, 0.2514], ["In", 0.75, 0.25, 0.2514], ["Ga", 0.5, 0.5, 0.2514], ["In", 0.75, 0.75, 0.2514], ["P", 0.1144, 0.375, 0.2095], ["P", 0.3856, 0.125, 0.2095], ["P", 0.1144, 0.875, 0.2095], ["P", 0.3856, 0.625, 0.2095], ["P", 0.6144, 0.375, 0.2095], ["P", 0.8856, 0.125, 0.2095], ["P", 0.6144, 0.875, 0.2095], ["P", 0.8856, 0.625, 0.2095], ["Ga", 0.0, 0.25, 0.1676], ["In", 0.25, 0.0, 0.1676], ["Ga", 0.0, 0.75, 0.1676], ["In", 0.25, 0.5, 0.1676], ["Ga", 0.5, 0.25, 0.1676], ["In", 0.75, 0.0, 0.1676], ["Ga", 0.5, 0.75, 0.1676], ["In", 0.75, 0.5, 0.1676], ["P", 0.1144, 0.125, 0.1257], ["P", 0.3856, 0.375, 0.1257], ["P", 0.1144, 0.625, 0.1257], ["P", 0.3856, 0.875, 0.1257], ["P", 0.6144, 0.125, 0.1257], ["P", 0.8856, 0.375, 0.1257], ["P", 0.6144, 0.625, 0.1257], ["P", 0.8856, 0.875, 0.1257], ["Ga", 0.003, 0.9977, 0.0823], ["In", 0.2453, 0.2568, 0.0802], ["Ga", 0.0, 0.4974, 0.0846], ["In", 0.2445, 0.757, 0.084], ["Ga", 0.4955, 0.0031, 0.0826], ["In", 0.7487, 0.2508, 0.0825], ["Ga", 0.4927, 0.4999, 0.0851], ["In", 0.7445, 0.7612, 0.0841], ["P", 0.1055, 0.3846, 0.0365], ["P", 0.3748, 0.1214, 0.0378], ["P", 0.1378, 0.899, 0.0413], ["P", 0.3708, 0.6161, 0.0429], ["P", 0.6059, 0.3812, 0.0425], ["P", 0.8766, 0.1186, 0.0406], ["P", 0.6093, 0.8821, 0.0395], ["P", 0.8943, 0.6351, 0.0483], ["Ga", 0.0005, 0.2342, 0.9998], ["In", 0.2613, 0.0455, 0.9747], ["Ga", 0.0212, 0.7607, 0.0116], ["In", 0.2249, 0.5291, 0.9919], ["Ga", 0.5138, 0.2311, 0.0043], ["In", 0.7481, 0.9999, 0.9925], ["Ga", 0.4902, 0.7389, 0.0067], ["In", 0.7377, 0.5301, 0.0115], ["O", 0.3613, 0.4196, 0.4316], ["Si", 0.4127, 0.9993, 0.5943], ["O", 0.9175, 0.2565, 0.7823], ["O", 0.6358, 0.1498, 0.9769], ["Si", 0.8755, 0.8339, 0.9399], ["O", 0.5086, 0.4267, 0.7579], ["Si", 0.1061, 0.0817, 0.488], ["O", 0.5784, 0.639, 0.9064], ["O", 0.2436, 0.6811, 0.6135], ["O", 0.6333, 0.8654, 0.5557], ["O", 0.9909, 0.1645, 0.491], ["O", 0.1092, 0.5197, 0.7971], ["Si", 0.8188, 0.3511, 0.7937], ["Si", 0.5475, 0.1648, 0.4806], ["O", 0.3513, 0.3501, 0.8816], ["O", 0.7425, 0.0827, 0.5587], ["O", 0.183, 0.9119, 0.9436], ["O", 0.1092, 0.2518, 0.6714], ["Si", 0.6206, 0.2119, 0.9323], ["Si", 0.6947, 0.3926, 0.615], ["O", 0.931, 0.6537, 0.7779], ["Si", 0.8782, 0.5999, 0.6077], ["Mg", 0.7881, 0.0403, 0.8819], ["Si", 0.9366, 0.2958, 0.4942], ["Si", 0.5472, 0.713, 0.4711], ["Mg", 0.7551, 0.9357, 0.6699], ["Si", 0.052, 0.0485, 0.8421], ["Mg", 0.3118, 0.9848, 0.6904], ["O", 0.9511, 0.6518, 0.6461], ["O", 0.5626, 0.5972, 0.4436], ["O", 0.976, 0.0781, 0.8808], ["Si", 0.4128, 0.3968, 0.8428], ["Si", 0.1942, 0.812, 0.8471], ["Si", 0.0452, 0.4189, 0.5692], ["O", 0.299, 0.1571, 0.7086], ["O", 0.7083, 0.3264, 0.9328], ["Si", 0.0222, 0.1624, 0.7852], ["Si", 0.9541, 0.8724, 0.4897], ["O", 0.5316, 0.4709, 0.8532], ["O", 0.7537, 0.2463, 0.7277], ["Si", 0.2582, 0.7128, 0.7189], ["O", 0.963, 0.5962, 0.8526], ["O", 0.3764, 0.1125, 0.5671], ["O", 0.7704, 0.6542, 0.7225], ["O", 0.599, 0.2591, 0.4499], ["O", 0.1068, 0.7447, 0.817], ["O", 0.0181, 0.0964, 0.6225], ["O", 0.4484, 0.8075, 0.4471], ["Si", 0.4632, 0.5321, 0.6058], ["O", 0.9005, 0.9413, 0.4487], ["Si", 0.8531, 0.5127, 0.8636], ["O", 0.8941, 0.8334, 0.9873], ["Mg", 0.9115, 0.8592, 0.589], ["O", 0.3229, 0.8063, 0.8259], ["Mg", 0.4657, 0.5903, 0.7747], ["O", 0.5526, 0.0196, 0.6041], ["O", 0.1113, 0.1738, 0.8237], ["O", 0.856, 0.3958, 0.8369], ["O", 0.803, 0.2655, 0.5083], ["O", 0.0867, 0.1622, 0.7433], ["O", 0.1228, 0.6884, 0.9679], ["O", 0.5797, 0.0332, 0.4655], ["O", 0.8256, 0.7054, 0.582], ["O", 0.6777, 0.0362, 0.7668], ["O", 0.1811, 0.4568, 0.5682], ["O", 0.1412, 0.5217, 0.6605], ["Si", 0.0089, 0.2292, 0.6381], ["O", 0.0918, 0.1183, 0.9793], ["O", 0.6417, 0.8237, 0.6912], ["Si", 0.6594, 0.1375, 0.7359], ["Si", 0.8437, 0.3684, 0.9414], ["O", 0.283, 0.5161, 0.4998], ["Si", 0.1576, 0.1559, 0.7028], ["O", 0.5293, 0.9119, 0.8135], ["O", 0.4811, 0.2657, 0.9434], ["O", 0.6244, 0.6536, 0.9814], ["O", 0.4034, 0.7749, 0.9625], ["O", 0.067, 0.8821, 0.6191], ["Si", 0.6744, 0.975, 0.5822], ["O", 0.4239, 0.0066, 0.9478], ["O", 0.4024, 0.5343, 0.5626], ["O", 0.1609, 0.5556, 0.4363], ["O", 0.9699, 0.5328, 0.5791], ["O", 0.1369, 0.0846, 0.4402], ["Si", 0.3412, 0.3067, 0.9277], ["O", 0.9638, 0.5326, 0.7117], ["O", 0.5892, 0.2067, 0.5246], ["O", 0.3362, 0.4893, 0.8151], ["Si", 0.7192, 0.2147, 0.5438], ["O", 0.1392, 0.0224, 0.6829], ["Mg", 0.3749, 0.2985, 0.7305], ["O", 0.1964, 0.7452, 0.8898], ["O", 0.9945, 0.8076, 0.9161], ["O", 0.7872, 0.7244, 0.928], ["O", 0.3329, 0.6434, 0.6837], ["O", 0.7833, 0.501, 0.6226], ["O", 0.1192, 0.7046, 0.705], ["O", 0.3608, 0.4805, 0.6349], ["Si", 0.5936, 0.596, 0.8616], ["O", 0.9177, 0.3655, 0.4509], ["O", 0.6855, 0.2986, 0.7984], ["O", 0.946, 0.739, 0.4733], ["O", 0.457, 0.2868, 0.8156], ["O", 0.3381, 0.9786, 0.6347], ["O", 0.535, 0.2073, 0.7467], ["O", 0.3095, 0.4187, 0.9543], ["O", 0.7381, 0.3065, 0.5799], ["O", 0.8846, 0.8808, 0.5308], ["Si", 0.2468, 0.4567, 0.4585], ["Si", 0.263, 0.5818, 0.6451], ["Si", 0.2374, 0.4983, 0.7784], ["O", 0.5068, 0.6632, 0.6179], ["O", 0.8688, 0.4689, 0.9082], ["Si", 0.8682, 0.5756, 0.7442], ["O", 0.6967, 0.8147, 0.7715], ["O", 0.5394, 0.6755, 0.7328], ["O", 0.6829, 0.7691, 0.4735], ["O", 0.7319, 0.5837, 0.8526], ["Si", 0.3012, 0.456, 0.5428], ["O", 0.9192, 0.9531, 0.6782], ["O", 0.882, 0.2357, 0.6602], ["Si", 0.3324, 0.1816, 0.5287], ["O", 0.1493, 0.9471, 0.8498], ["O", 0.7499, 0.9467, 0.8369], ["Si", 0.6693, 0.9276, 0.8002], ["O", 0.1785, 0.3329, 0.4629], ["O", 0.2864, 0.6266, 0.7584], ["O", 0.8105, 0.4596, 0.7633], ["O", 0.0201, 0.3185, 0.6019], ["O", 0.8556, 0.4274, 0.9838], ["Mg", 0.7494, 0.7684, 0.5301], ["O", 0.3136, 0.8403, 0.7192], ["O", 0.0068, 0.3742, 0.5255], ["O", 0.4027, 0.1671, 0.4863], ["O", 0.204, 0.1288, 0.5177], ["O", 0.9752, 0.0324, 0.8005], ["O", 0.2495, 0.3935, 0.7486], ["Si", 0.5546, 0.3141, 0.7815], ["O", 0.2505, 0.198, 0.9292], ["Mg", 0.4939, 0.7609, 0.5647], ["O", 0.8141, 0.9621, 0.9342], ["Si", 0.4572, 0.8213, 0.8409], ["Mg", 0.2345, 0.8453, 0.6066], ["O", 0.4475, 0.8523, 0.8868], ["O", 0.6815, 0.0979, 0.6879], ["O", 0.6027, 0.8512, 0.9407], ["Mg", 0.4986, 0.7165, 0.6757], ["O", 0.6484, 0.1318, 0.8962], ["O", 0.08, 0.9428, 0.4966], ["Si", 0.0303, 0.9803, 0.6521], ["Si", 0.6632, 0.7462, 0.7313], ["Mg", 0.0699, 0.1566, 0.9234], ["O", 0.567, 0.4378, 0.6033], ["O", 0.9436, 0.2645, 0.9446], ["Si", 0.0412, 0.6058, 0.6803], ["Si", 0.7561, 0.2284, 0.6798], ["O", 0.5216, 0.6876, 0.8318], ["O", 0.5112, 0.6888, 0.5149], ["O", 0.3741, 0.88, 0.5711], ["Si", 0.0275, 0.6296, 0.8117], ["O", 0.7724, 0.9358, 0.6138], ["Si", 0.4592, 0.8783, 0.9343], ["Si", 0.1318, 0.7892, 0.9307], ["O", 0.3364, 0.3194, 0.5387], ["O", 0.6739, 0.3168, 0.6555], ["Si", 0.6495, 0.7164, 0.9386]]}, "structure_after_r2scan": {"lattice_angstrom": [[11.355, 0.0, 0.0], [0.0, 11.355, 0.0], [0.0, 0.0, 33.872]], "sites_fractional": [["Ga", 0.9987, 0.0127, 0.4146], ["In", 0.2569, 0.2248, 0.4195], ["Ga", 0.0119, 0.4573, 0.4138], ["In", 0.1998, 0.7147, 0.4186], ["Ga", 0.5484, 0.9139, 0.4345], ["In", 0.7433, 0.2736, 0.4211], ["Ga", 0.484, 0.4972, 0.4136], ["In", 0.8334, 0.7565, 0.4289], ["P", 0.1253, 0.3462, 0.3712], ["P", 0.4043, 0.1071, 0.3822], ["P", 0.1074, 0.8737, 0.377], ["P", 0.3763, 0.6395, 0.3774], ["P", 0.6102, 0.3821, 0.3738], ["P", 0.8767, 0.1381, 0.3787], ["P", 0.6501, 0.8466, 0.3799], ["P", 0.9021, 0.6085, 0.3796], ["Ga", 0.9945, 0.2452, 0.3324], ["In", 0.2579, 0.0047, 0.3373], ["Ga", 0.9983, 0.7446, 0.3342], ["In", 0.2499, 0.499, 0.3353], ["Ga", 0.4957, 0.2428, 0.3368], ["In", 0.7468, 0.0001, 0.3369], ["Ga", 0.5055, 0.7549, 0.3365], ["In", 0.7516, 0.5044, 0.335], ["P", 0.1144, 0.125, 0.2933], ["P", 0.3856, 0.375, 0.2933], ["P", 0.1144, 0.625, 0.2933], ["P", 0.3856, 0.875, 0.2933], ["P", 0.6144, 0.125, 0.2933], ["P", 0.8856, 0.375, 0.2933], ["P", 0.6144, 0.625, 0.2933], ["P", 0.8856, 0.875, 0.2933], ["Ga", 0.0, 0.0, 0.2514], ["In", 0.25, 0.25, 0.2514], ["Ga", 0.0, 0.5, 0.2514], ["In", 0.25, 0.75, 0.2514], ["Ga", 0.5, 0.0, 0.2514], ["In", 0.75, 0.25, 0.2514], ["Ga", 0.5, 0.5, 0.2514], ["In", 0.75, 0.75, 0.2514], ["P", 0.1144, 0.375, 0.2095], ["P", 0.3856, 0.125, 0.2095], ["P", 0.1144, 0.875, 0.2095], ["P", 0.3856, 0.625, 0.2095], ["P", 0.6144, 0.375, 0.2095], ["P", 0.8856, 0.125, 0.2095], ["P", 0.6144, 0.875, 0.2095], ["P", 0.8856, 0.625, 0.2095], ["Ga", 0.0, 0.25, 0.1676], ["In", 0.25, 0.0, 0.1676], ["Ga", 0.0, 0.75, 0.1676], ["In", 0.25, 0.5, 0.1676], ["Ga", 0.5, 0.25, 0.1676], ["In", 0.75, 0.0, 0.1676], ["Ga", 0.5, 0.75, 0.1676], ["In", 0.75, 0.5, 0.1676], ["P", 0.1144, 0.125, 0.1257], ["P", 0.3856, 0.375, 0.1257], ["P", 0.1144, 0.625, 0.1257], ["P", 0.3856, 0.875, 0.1257], ["P", 0.6144, 0.125, 0.1257], ["P", 0.8856, 0.375, 0.1257], ["P", 0.6144, 0.625, 0.1257], ["P", 0.8856, 0.875, 0.1257], ["Ga", 0.0028, 0.9987, 0.0823], ["In", 0.2454, 0.2569, 0.0804], ["Ga", 0.0005, 0.4976, 0.0846], ["In", 0.2444, 0.7579, 0.084], ["Ga", 0.4966, 0.0031, 0.0828], ["In", 0.7483, 0.251, 0.0825], ["Ga", 0.4923, 0.5007, 0.0851], ["In", 0.7452, 0.7607, 0.0842], ["P", 0.1068, 0.3854, 0.0368], ["P", 0.3774, 0.1229, 0.0382], ["P", 0.1408, 0.9034, 0.0415], ["P", 0.3729, 0.6183, 0.0429], ["P", 0.606, 0.3832, 0.0424], ["P", 0.8765, 0.1194, 0.0404], ["P", 0.6115, 0.8841, 0.0396], ["P", 0.8975, 0.6372, 0.0481], ["Ga", 0.9999, 0.2367, 0.0001], ["In", 0.2645, 0.0492, 0.9756], ["Ga", 0.0252, 0.7634, 0.0118], ["In", 0.2278, 0.529, 0.9928], ["Ga", 0.5163, 0.2328, 0.0044], ["In", 0.7492, 0.0002, 0.9919], ["Ga", 0.4938, 0.7408, 0.0068], ["In", 0.7415, 0.5301, 0.012], ["O", 0.3518, 0.4147, 0.4318], ["Si", 0.4103, 0.0025, 0.594], ["O", 0.9035, 0.2408, 0.7861], ["O", 0.6385, 0.153, 0.9771], ["Si", 0.8815, 0.8371, 0.9399], ["O", 0.5207, 0.4477, 0.7626], ["Si", 0.0993, 0.0919, 0.4901], ["O", 0.5834, 0.6448, 0.9073], ["O", 0.2342, 0.6843, 0.6149], ["O", 0.6369, 0.8738, 0.5542], ["O", 0.9829, 0.1728, 0.4927], ["O", 0.1071, 0.5251, 0.7978], ["Si", 0.8189, 0.3481, 0.7975], ["Si", 0.5379, 0.1518, 0.4807], ["O", 0.3459, 0.3528, 0.882], ["O", 0.7407, 0.0917, 0.5572], ["O", 0.1853, 0.9162, 0.9447], ["O", 0.1004, 0.252, 0.6692], ["Si", 0.6229, 0.2146, 0.9324], ["Si", 0.6885, 0.3962, 0.6131], ["O", 0.9287, 0.6609, 0.78], ["Si", 0.8772, 0.598, 0.6106], ["Mg", 0.7942, 0.0442, 0.8813], ["Si", 0.9262, 0.3026, 0.4931], ["Si", 0.5774, 0.6824, 0.4767], ["Mg", 0.75, 0.9399, 0.6685], ["Si", 0.0598, 0.048, 0.8411], ["Mg", 0.3024, 0.9858, 0.6901], ["O", 0.9463, 0.6505, 0.6495], ["O", 0.5654, 0.5577, 0.4542], ["O", 0.9831, 0.0789, 0.8796], ["Si", 0.4088, 0.4041, 0.844], ["Si", 0.1999, 0.8139, 0.8483], ["Si", 0.0372, 0.4212, 0.5685], ["O", 0.2855, 0.1551, 0.7098], ["O", 0.709, 0.3305, 0.9333], ["Si", 0.0166, 0.1561, 0.7843], ["Si", 0.9662, 0.8684, 0.4898], ["O", 0.527, 0.4749, 0.857], ["O", 0.7449, 0.2588, 0.726], ["Si", 0.255, 0.717, 0.7199], ["O", 0.963, 0.5963, 0.8539], ["O", 0.3684, 0.1175, 0.5688], ["O", 0.7621, 0.6481, 0.7266], ["O", 0.5846, 0.2352, 0.4462], ["O", 0.1075, 0.7479, 0.8198], ["O", 0.0061, 0.0961, 0.6215], ["O", 0.4885, 0.7809, 0.4569], ["Si", 0.4565, 0.5427, 0.6045], ["O", 0.898, 0.9389, 0.4515], ["Si", 0.855, 0.5113, 0.8656], ["O", 0.8982, 0.8365, 0.9875], ["Mg", 0.9065, 0.8545, 0.5878], ["O", 0.3283, 0.805, 0.827], ["Mg", 0.4643, 0.6041, 0.7766], ["O", 0.5509, 0.0242, 0.6029], ["O", 0.1123, 0.1733, 0.8207], ["O", 0.8596, 0.3897, 0.8409], ["O", 0.7897, 0.2706, 0.5044], ["O", 0.0689, 0.1658, 0.7406], ["O", 0.1285, 0.692, 0.9689], ["O", 0.5784, 0.0173, 0.4732], ["O", 0.8162, 0.7021, 0.5867], ["O", 0.6704, 0.0502, 0.7677], ["O", 0.1763, 0.4435, 0.5663], ["O", 0.1405, 0.523, 0.6632], ["Si", 0.9983, 0.2295, 0.6363], ["O", 0.0943, 0.1219, 0.9806], ["O", 0.6452, 0.8205, 0.6895], ["Si", 0.6534, 0.1492, 0.736], ["Si", 0.8452, 0.3685, 0.9424], ["O", 0.2738, 0.5167, 0.499], ["Si", 0.1453, 0.1559, 0.7011], ["O", 0.531, 0.9148, 0.813], ["O", 0.4834, 0.267, 0.9426], ["O", 0.6307, 0.6573, 0.9823], ["O", 0.409, 0.7772, 0.9622], ["O", 0.0607, 0.8825, 0.6182], ["Si", 0.6742, 0.9833, 0.5806], ["O", 0.428, 0.0095, 0.9489], ["O", 0.3914, 0.5413, 0.5619], ["O", 0.1445, 0.5431, 0.4369], ["O", 0.9772, 0.5408, 0.5824], ["O", 0.1289, 0.086, 0.4423], ["Si", 0.3428, 0.3068, 0.9279], ["O", 0.9631, 0.5348, 0.715], ["O", 0.579, 0.2077, 0.5231], ["O", 0.3329, 0.4995, 0.8175], ["Si", 0.7095, 0.2208, 0.541], ["O", 0.1309, 0.0232, 0.681], ["Mg", 0.3619, 0.2843, 0.7361], ["O", 0.2045, 0.749, 0.8912], ["O", 0.0006, 0.809, 0.9166], ["O", 0.7923, 0.7285, 0.9283], ["O", 0.3302, 0.6496, 0.6845], ["O", 0.7886, 0.4915, 0.624], ["O", 0.116, 0.7069, 0.7069], ["O", 0.3587, 0.4882, 0.6348], ["Si", 0.5955, 0.5974, 0.8631], ["O", 0.9107, 0.3671, 0.4493], ["O", 0.683, 0.3021, 0.8007], ["O", 0.9988, 0.7486, 0.4657], ["O", 0.4518, 0.2969, 0.8151], ["O", 0.3379, 0.9779, 0.6348], ["O", 0.5302, 0.2222, 0.7473], ["O", 0.3125, 0.416, 0.956], ["O", 0.7264, 0.3153, 0.5762], ["O", 0.8896, 0.8485, 0.5289], ["Si", 0.2383, 0.4495, 0.4588], ["Si", 0.2593, 0.5861, 0.6464], ["Si", 0.2367, 0.5045, 0.78], ["O", 0.4972, 0.6744, 0.6171], ["O", 0.8704, 0.4745, 0.911], ["Si", 0.8672, 0.5769, 0.7474], ["O", 0.6995, 0.8282, 0.7691], ["O", 0.5335, 0.6898, 0.7341], ["O", 0.7164, 0.7308, 0.4735], ["O", 0.7326, 0.5783, 0.8534], ["Si", 0.2969, 0.4554, 0.5415], ["O", 0.9131, 0.953, 0.6784], ["O", 0.8727, 0.2382, 0.6593], ["Si", 0.3282, 0.184, 0.5291], ["O", 0.1604, 0.951, 0.8504], ["O", 0.7514, 0.9552, 0.8356], ["Si", 0.6696, 0.9367, 0.7992], ["O", 0.1713, 0.3263, 0.4638], ["O", 0.2847, 0.6311, 0.7592], ["O", 0.8207, 0.4583, 0.7681], ["O", 0.0071, 0.3182, 0.6], ["O", 0.8571, 0.4197, 0.986], ["Mg", 0.74, 0.7504, 0.5335], ["O", 0.3066, 0.846, 0.721], ["O", 0.9851, 0.3877, 0.5253], ["O", 0.3937, 0.1536, 0.487], ["O", 0.1945, 0.143, 0.5203], ["O", 0.9827, 0.0229, 0.8001], ["O", 0.2511, 0.396, 0.7519], ["Si", 0.5548, 0.328, 0.7829], ["O", 0.2533, 0.1973, 0.9296], ["Mg", 0.4996, 0.7692, 0.564], ["O", 0.8214, 0.9656, 0.9337], ["Si", 0.4626, 0.8245, 0.8415], ["Mg", 0.2303, 0.8472, 0.6053], ["O", 0.4559, 0.8583, 0.8871], ["O", 0.6736, 0.1033, 0.6885], ["O", 0.6085, 0.8561, 0.9423], ["Mg", 0.4971, 0.7213, 0.6755], ["O", 0.655, 0.1342, 0.8968], ["O", 0.0751, 0.9558, 0.5022], ["Si", 0.021, 0.98, 0.6508], ["Si", 0.6621, 0.7504, 0.7313], ["Mg", 0.0719, 0.1552, 0.9241], ["O", 0.5666, 0.4559, 0.6023], ["O", 0.9443, 0.264, 0.944], ["Si", 0.0393, 0.6062, 0.6828], ["Si", 0.746, 0.2335, 0.6784], ["O", 0.5278, 0.6913, 0.8329], ["O", 0.5698, 0.6722, 0.5239], ["O", 0.3737, 0.8836, 0.5701], ["Si", 0.0264, 0.6344, 0.8133], ["O", 0.7723, 0.9443, 0.6123], ["Si", 0.465, 0.8823, 0.9349], ["Si", 0.1373, 0.7921, 0.9317], ["O", 0.3454, 0.3232, 0.5362], ["O", 0.6619, 0.3151, 0.6521], ["Si", 0.6551, 0.7208, 0.9396]]}, "definitions": "The barrier for holes is the channel's valence edge less the insulator's, and that for electrons is the insulator's conduction edge less the channel's. By our own rule, the glass's valence edge passes over one filled level for every 20 anions, which in oxides usually puts it 0.2 to 0.7 eV under the highest, and with nitrogen can put it further. Its conduction edge passes over up to as many empty levels that are spread over fewer than ten atoms.", "run_times": ["r²SCAN and HSE06 on the channel's crystal in our DFT code (8 atoms): 85 s on 16 vCPUs (Intel Xeon).", "melt, quench and vibrations of the glass with PET-MAD, 6 runs (112 atoms): 4,597 to 8,632 s each on 4 vCPUs (AMD EPYC).", "r²SCAN relaxation of the glass in our DFT code, 6 runs (112 atoms): 106 to 1,488 s each on 16 vCPUs (AMD EPYC, Intel Xeon).", "levels of the glass in our DFT code, once with HSE06 and twice with dielectric-dependent PBE0, 6 runs (112 atoms): 199 to 477 s each on 16 vCPUs (AMD EPYC, Intel Xeon).", "melt and quench of the insulator on the channel with PET-MAD, 10 runs (254 atoms): 724 to 1,937 s each on 16 vCPUs (AMD EPYC, Intel Xeon).", "r²SCAN relaxation of the stack in our DFT code, 10 runs (254 atoms): 180 to 504 s each on 16 vCPUs (AMD EPYC)."]}